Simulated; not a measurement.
{"formula": "C8H10Cu2I3NO2", "space_group": "P-1", "property": "orbital make-up of the electronic states", "method": {"name": "r²SCAN+rVV10, with Löwdin's projections of the states", "program": "our DFT code", "known_error": "In our tests on 61 crystals, our DFT code and VASP agreed within 0.05 eV on a centre and 1 point on a share nine times in ten, but another choice of orbitals often changes a share by 10 to 60% of itself, and typically moves a centre by 0.1 eV, or by 0.3 for an early metal's d and 0.7 for a metal's p."}, "notes": ["Our DFT code projects the states on free atoms' orbitals, made orthogonal by Löwdin's method, and our own script averages over energy, so counts and shares are approximate.", "A shell's centre is the mean energy of the middle 80% of its filled states, over all its element's atoms, and its marks are the means around their 10% and 90% points. Its count includes its share of the bonds, so a formally empty shell has one too.", "Energies are from the valence-band top, and states are counted down to −12 eV. A shell may have gaps between its marks, so its centre is a mean and needn't be a level. Weight in a distant band can pull a mark far out, and the centre too.", "The shares of the highest filled and the lowest empty state are means over any states that are degenerate with them. Those within 0.3 eV can differ, since a flatter band nearby can outweigh that state.", "The rest of the states lies in shells that aren't named, such as most elements' outer s, or in no orbital, as between the atoms. Most metals' empty p shells aren't projected on, so their neighbours' counts and shares take in part of that weight.", "These states are calculated without spin–orbit coupling, which would split I 5p.", "The remaining notes are on the crystal's structure and ground state.", "r²SCAN binds monovalent Cu in halides too weakly against divalent Cu and the metal, by 0.3 to 0.5 eV for each Cu atom in our tests against measurement. So it makes the real CuCl, CuBr and CuI unstable, and halides with less Cu too stable.", "r²SCAN+rVV10 puts Cu's and Ag's filled d levels too high, so such a compound's gap is typically 0.6 to 1.1 eV too narrow, and can close."], "caution": "Some of these results are doubtful; see the notes after them.", "structure": {"cell": {"a": 8.041, "b": 8.552, "c": 10.907, "alpha": 87, "beta": 70.92, "gamma": 80}, "sites": [["N", "2i", 0.1431, 0.0159, 0.2759], ["H", "2i", 0.0787, 0.878, 0.1529], ["H", "2i", 0.1271, 0.7254, 0.4974], ["H", "2i", 0.1954, 0.1645, 0.3975], ["H", "2i", 0.2493, 0.0269, 0.7493], ["H", "2i", 0.3177, 0.4192, 0.5177], ["H", "2i", 0.2936, 0.2691, 0.6388], ["H", "2i", 0.3496, 0.8212, 0.231], ["H", "2i", 0.3721, 0.9752, 0.1136], ["H", "2i", 0.3647, 0.4473, 0.6648], ["H", "2i", 0.4105, 0.0039, 0.2628], ["Cu", "2i", 0.0708, 0.5712, 0.0617], ["Cu", "2i", 0.3633, 0.4459, 0.0659], ["C", "2i", 0.024, 0.963, 0.232], ["C", "2i", 0.0883, 0.8146, 0.5728], ["C", "2i", 0.0907, 0.1266, 0.3701], ["C", "2i", 0.1557, 0.9833, 0.7131], ["C", "2i", 0.214, 0.8718, 0.613], ["C", "2i", 0.3329, 0.9497, 0.2172], ["C", "2i", 0.3692, 0.3622, 0.5927], ["C", "2i", 0.4096, 0.8151, 0.5547], ["O", "2i", 0.4443, 0.7046, 0.4648], ["O", "2i", 0.4783, 0.1353, 0.4132], ["I", "2i", 0.1163, 0.54, 0.2902], ["I", "2i", 0.2024, 0.2553, 0.9677], ["I", "2i", 0.3509, 0.703, 0.9063]], "relaxed_in": "r²SCAN+rVV10", "starting_structure": "a measured one from the Crystallography Open Database"}, "values": {"filled_shells": {"N 2p": {"electrons_per_atom": 2.4, "centre_eV": -7.85, "lower_mark_eV": -9.8, "upper_mark_eV": -4.3}, "H 1s": {"electrons_per_atom": 0.6, "centre_eV": -7.35, "lower_mark_eV": -10.2, "upper_mark_eV": -5.1}, "Cu 3d": {"electrons_per_atom": 9.8, "centre_eV": -1.66, "lower_mark_eV": -3.3, "upper_mark_eV": -0.6}, "C 2p": {"electrons_per_atom": 2.5, "centre_eV": -7.15, "lower_mark_eV": -10.2, "upper_mark_eV": -4.0}, "O 2p": {"electrons_per_atom": 4.3, "centre_eV": -5.95, "lower_mark_eV": -9.6, "upper_mark_eV": -3.4}, "I 5p": {"electrons_per_atom": 5.5, "centre_eV": -2.78, "lower_mark_eV": -4.6, "upper_mark_eV": -0.8}}, "shares_within_0.3_eV_of_the_valence_band_top_percent": {"Cu 3d": 57, "I 5p": 41, "C 2p": 1, "the rest": 2}, "shares_within_0.3_eV_of_the_conduction_band_bottom_percent": {"C 2p": 62, "N 2p": 17, "O 2p": 12, "I 5p": 3, "H 1s": 2, "Cu 3d": 1, "the rest": 3}, "shares_of_the_highest_filled_state_percent": {"Cu 3d": 54, "I 5p": 43, "C 2p": 1, "the rest": 1}, "shares_of_the_lowest_empty_state_percent": {"C 2p": 62, "N 2p": 18, "O 2p": 13, "H 1s": 3, "I 5p": 1, "the rest": 3}}, "ground_state": {"method": "r²SCAN+rVV10", "program": "our DFT code", "energy_above_hull_meV_per_atom": 177, "magnetic_order": "none"}, "notes_on_the_results": {"notes": ["What a shell has below the lowest energy that is counted, as in the 2s bands of N, O and F, is left out, so its count can be short. That limit may run through a band here, so the marks and centres of H 1s and C 2p may depend on it.", "The remaining notes are on the crystal's structure and ground state.", "Its volume ends 7% smaller than in the measured structure from which it began. The calculation leaves out thermal and zero-point expansion.", "The ground state's band edges weren't searched for again with spin–orbit coupling, so its gap with that may be too wide."]}, "run_times": {"this_property": ["Our DFT code, r²SCAN+rVV10 single point with density of states (52 atoms, 48 k-points, 336-point k-mesh for the density of states): 3.8 min on 16 vCPUs (AMD EPYC)."]}}